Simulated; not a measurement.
{"formula": "TlBiS2", "space_group": "R-3m", "property": "Bader charges", "method": {"name": "r²SCAN+rVV10, with Bader's analysis of the density", "program": "our DFT code", "known_error": "In our tests on over 100 crystals, our DFT code's and VASP's mean charges of an element differed by 0.01 e in the median, and by about 0.3 e at most, in perchlorates, where our DFT code's match a calculation with all the electrons."}, "notes": ["A Bader charge is not an oxidation state: in a salt it's usually smaller, and in an alloy it also counts how the atoms share the space.", "Our own script averages the atoms' charges, and gives any maximum of the density on a bond between two like atoms of a non-metal or metalloid to those atoms.", "The values leave out spin–orbit coupling.", "The remaining notes are on the crystal's structure and ground state.", "The ground state's two gaps alone don't show whether spin–orbit coupling has inverted the bands.", "Without spin–orbit coupling, the gap in r²SCAN+rVV10 of a compound of Pb, Bi or Po can be far wider than the real one, as it is in PbTe and Bi₂Te₃.", "With spin–orbit coupling a gap in r²SCAN+rVV10 is usually too narrow, unless the bands are inverted, so it needn't be nearer the real one than the gap without."], "structure": {"cell": {"a": 4.095, "c": 22.098}, "sites": [["Tl", "3a", 0, 0, 0], ["Bi", "3b", 0, 0, 0.5], ["S", "6c", 0, 0, 0.2376]], "relaxed_in": "r²SCAN+rVV10", "starting_structure": "a measured one from the Crystallography Open Database"}, "values": {"mean_charges_e": {"Tl": 0.61, "Bi": 1.35, "S": -0.98}, "mean_basin_volumes_Å3": {"Tl": 29.4, "Bi": 22.1, "S": 27.8}}, "ground_state": {"method": "r²SCAN+rVV10", "program": "our DFT code", "energy_above_hull_meV_per_atom": 0, "magnetic_order": "none"}, "run_times": {"this_property": ["Our DFT code, r²SCAN+rVV10 single point with Bader charges (4 atoms, 392 k-points): 6 s on 4 vCPUs (AMD EPYC)."]}}